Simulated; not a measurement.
{"series": "Selective deposition: each inhibitor on bare CoSi₂(111), ending in a Si–Co–Si trilayer", "what_changes": "the inhibitor", "about": "These values are gathered from the members' own records, and the series may have further members that aren't given here. A pair of members is compared in the methods that have both. The methods disagree on it if two put it in opposite orders, each by more than any stated margin, and it's otherwise too close to tell if one is within that margin. Signs are counted likewise. A percentage is null where the mean size is within the margin. Agreement between methods doesn't show that they're right.", "quantities": [{"quantity": "the whole molecule's adsorption energy, in eV", "methods_and_checks": ["Plane-wave PAW DFT on slabs in the DFT code. Learned potentials proposed the structures, r²SCAN+rVV10 converged them, and any other method is a single point on those. Energies have no zero-point terms. The fastest of the searched reactions is taken for each member, by transition-state theory at 250 °C and 10 Pa, so its sort can change along the series. No rate can exceed the gas's collisions with a site. A star marks what is bound to the surface, and an amorphous face is one small patch, whose sites may not be typical. A product can fall back until its by-product leaves, or until a further step uses it up, which is assumed to take a second. An H atom that splits off an arriving molecule on a metal is assumed not to return. This method's transition states missed our check against measurements: r²SCAN+rVV10 put 18 of 19, mostly of small molecules on silicon and metals, lower against the gas than experiments do, and was off by 0.38 eV on average (76% of their mean size, or 3.7 decades in a rate at 250 °C), and rev-vdW-DF2 by 0.30 eV (59%). A second check judged r²SCAN+rVV10's mean errors by pass marks that we fixed beforehand. Its measurements are mostly of small molecules, and its desorptions mostly of weakly bound ones, near 200 K. The 55 free-energy barriers to desorption from metals were 22% off, mostly too high, which passes, but is no better than guessing one value for all (rev-vdW-DF2 was 30% off, mostly too low, and misses). Without Au and Ag r²SCAN+rVV10's error is 32%, which would miss. The 31 on bare oxides and graphite were 18% off, which passes (rev-vdW-DF2 was 29% off, and misses). The 20 prefactors of desorption were 1.5 decades off, mostly too high, which only just passes, but is no better than guessing one value for all. The 16 free-energy barriers to a first reaction on metals were 26% off, mostly too low, which misses (rev-vdW-DF2 was 26% off, mostly too low, and misses). The 14 free-energy barriers to a layer's decomposition on metals were 51% off, mostly too high, which misses, and is no better than guessing one value for all (rev-vdW-DF2 was 50% off, and misses). The worst was four times too high, in a perfect layer that left its fragments no free site, and 3 more layers gave no value. The 10 chances that a precursor reacts at a collision were 4.2 decades off, too high in 8, which misses, and is no better than guessing one value for all (rev-vdW-DF2 was 4.0 decades off, too high in 8, and misses). About half of those references are our estimates from the dose that saturates a face, whereas the calculation is for its best site. The 12 chances that H₂ or CH₄ reacts at a collision with a metal were 1.6 decades off, too high in 12, which passes (rev-vdW-DF2 was 1.0 decades off, too high in 10, and passes). The 43 full layers' densities were 27% off, which misses. On metals the outcome was right for 42 of 43 molecules that react on heating, and 18 of 27 that leave whole, which misses. Another 5 of its slowest cases hadn't ended. No rate was checked for a precursor of Mo, Ru or Hf, on a native oxide, or for any precursor on a layer. These are calculated steps on ideal slabs, and no forecast of whether or where a film grows, even where the methods agree. A rule that we built on such steps called 22 of 50 published cases of selective deposition rightly (44%), where always saying “no selectivity” gets 25."], "members": [{"member": "BuSH [butanethiol]", "r²SCAN+rVV10": -1.29, "rev-vdW-DF2": -1.11, "optB88-vdW": -1.11}, {"member": "SiMe₃(NMe₂) [(dimethylamino)trimethylsilane]", "r²SCAN+rVV10": -1.11, "rev-vdW-DF2": -0.92, "optB88-vdW": -0.97}, {"member": "aniline", "r²SCAN+rVV10": -1.3, "rev-vdW-DF2": -1.04, "optB88-vdW": -1.08}], "agreement": {"margin": 0.03, "all methods": {"on_each_member's_sign": {"agree": 3, "disagree": 0}, "on_each_pair's_order": {"agree": 2, "disagree": 0, "too_close_to_tell": 1}}, "rev-vdW-DF2 against r²SCAN+rVV10": {"on_each_member's_sign": {"agree": 3, "disagree": 0}, "on_each_pair's_order": {"agree": 2, "disagree": 0, "too_close_to_tell": 1}, "mean_difference": 0.21, "mean_absolute_difference_as_percent_of_the_mean_size": 17.0, "mean_absolute_difference_in_changes_between_members_as_percent_of_their_mean_size": 42.1}, "optB88-vdW against r²SCAN+rVV10": {"on_each_member's_sign": {"agree": 3, "disagree": 0}, "on_each_pair's_order": {"agree": 2, "disagree": 0, "too_close_to_tell": 1}, "mean_difference": 0.18, "mean_absolute_difference_as_percent_of_the_mean_size": 14.6, "mean_absolute_difference_in_changes_between_members_as_percent_of_their_mean_size": 42.1}}}, {"quantity": "the energy of the fastest reaction's top, from the reactants, in eV", "methods_and_checks": ["Plane-wave PAW DFT on slabs in the DFT code. Learned potentials proposed the structures, r²SCAN+rVV10 converged them, and any other method is a single point on those. Energies have no zero-point terms. The fastest of the searched reactions is taken for each member, by transition-state theory at 250 °C and 10 Pa, so its sort can change along the series. No rate can exceed the gas's collisions with a site. A star marks what is bound to the surface, and an amorphous face is one small patch, whose sites may not be typical. A product can fall back until its by-product leaves, or until a further step uses it up, which is assumed to take a second. An H atom that splits off an arriving molecule on a metal is assumed not to return. This method's transition states missed our check against measurements: r²SCAN+rVV10 put 18 of 19, mostly of small molecules on silicon and metals, lower against the gas than experiments do, and was off by 0.38 eV on average (76% of their mean size, or 3.7 decades in a rate at 250 °C), and rev-vdW-DF2 by 0.30 eV (59%). A second check judged r²SCAN+rVV10's mean errors by pass marks that we fixed beforehand. Its measurements are mostly of small molecules, and its desorptions mostly of weakly bound ones, near 200 K. The 55 free-energy barriers to desorption from metals were 22% off, mostly too high, which passes, but is no better than guessing one value for all (rev-vdW-DF2 was 30% off, mostly too low, and misses). Without Au and Ag r²SCAN+rVV10's error is 32%, which would miss. The 31 on bare oxides and graphite were 18% off, which passes (rev-vdW-DF2 was 29% off, and misses). The 20 prefactors of desorption were 1.5 decades off, mostly too high, which only just passes, but is no better than guessing one value for all. The 16 free-energy barriers to a first reaction on metals were 26% off, mostly too low, which misses (rev-vdW-DF2 was 26% off, mostly too low, and misses). The 14 free-energy barriers to a layer's decomposition on metals were 51% off, mostly too high, which misses, and is no better than guessing one value for all (rev-vdW-DF2 was 50% off, and misses). The worst was four times too high, in a perfect layer that left its fragments no free site, and 3 more layers gave no value. The 10 chances that a precursor reacts at a collision were 4.2 decades off, too high in 8, which misses, and is no better than guessing one value for all (rev-vdW-DF2 was 4.0 decades off, too high in 8, and misses). About half of those references are our estimates from the dose that saturates a face, whereas the calculation is for its best site. The 12 chances that H₂ or CH₄ reacts at a collision with a metal were 1.6 decades off, too high in 12, which passes (rev-vdW-DF2 was 1.0 decades off, too high in 10, and passes). The 43 full layers' densities were 27% off, which misses. On metals the outcome was right for 42 of 43 molecules that react on heating, and 18 of 27 that leave whole, which misses. Another 5 of its slowest cases hadn't ended. No rate was checked for a precursor of Mo, Ru or Hf, on a native oxide, or for any precursor on a layer. These are calculated steps on ideal slabs, and no forecast of whether or where a film grows, even where the methods agree. A rule that we built on such steps called 22 of 50 published cases of selective deposition rightly (44%), where always saying “no selectivity” gets 25."], "members": [{"member": "BuSH [butanethiol]", "note": "BuSH → SBu* + H*, by S–H scission.", "r²SCAN+rVV10": -0.86, "rev-vdW-DF2": -0.66, "optB88-vdW": -0.64}, {"member": "SiMe₃(NMe₂) [(dimethylamino)trimethylsilane]", "note": "SiMe₃(NMe₂) → C₅H₁₄NSi* + H*, by C–H scission.", "r²SCAN+rVV10": -0.4, "rev-vdW-DF2": -0.25, "optB88-vdW": -0.29}, {"member": "aniline", "note": "aniline → C₆H₆N* + H*, by C–H scission.", "r²SCAN+rVV10": -0.49, "rev-vdW-DF2": -0.13, "optB88-vdW": -0.01}], "agreement": {"margin": 0.03, "all methods": {"on_each_member's_sign": {"agree": 2, "disagree": 0, "too_close_to_tell": 1}, "on_each_pair's_order": {"agree": 2, "disagree": 1}}, "rev-vdW-DF2 against r²SCAN+rVV10": {"on_each_member's_sign": {"agree": 3, "disagree": 0}, "on_each_pair's_order": {"agree": 2, "disagree": 1}, "mean_difference": 0.237, "mean_absolute_difference_as_percent_of_the_mean_size": 40.6, "mean_absolute_difference_in_changes_between_members_as_percent_of_their_mean_size": 45.7}, "optB88-vdW against r²SCAN+rVV10": {"on_each_member's_sign": {"agree": 2, "disagree": 0, "too_close_to_tell": 1}, "on_each_pair's_order": {"agree": 2, "disagree": 1}, "mean_difference": 0.27, "mean_absolute_difference_as_percent_of_the_mean_size": 46.3, "mean_absolute_difference_in_changes_between_members_as_percent_of_their_mean_size": 80.4}}}, {"quantity": "the fastest reaction's barrier from the bound molecule, in eV", "methods_and_checks": ["Plane-wave PAW DFT on slabs in the DFT code. Learned potentials proposed the structures, r²SCAN+rVV10 converged them, and any other method is a single point on those. Energies have no zero-point terms. The fastest of the searched reactions is taken for each member, by transition-state theory at 250 °C and 10 Pa, so its sort can change along the series. No rate can exceed the gas's collisions with a site. A star marks what is bound to the surface, and an amorphous face is one small patch, whose sites may not be typical. A product can fall back until its by-product leaves, or until a further step uses it up, which is assumed to take a second. An H atom that splits off an arriving molecule on a metal is assumed not to return. This method's transition states missed our check against measurements: r²SCAN+rVV10 put 18 of 19, mostly of small molecules on silicon and metals, lower against the gas than experiments do, and was off by 0.38 eV on average (76% of their mean size, or 3.7 decades in a rate at 250 °C), and rev-vdW-DF2 by 0.30 eV (59%). A second check judged r²SCAN+rVV10's mean errors by pass marks that we fixed beforehand. Its measurements are mostly of small molecules, and its desorptions mostly of weakly bound ones, near 200 K. The 55 free-energy barriers to desorption from metals were 22% off, mostly too high, which passes, but is no better than guessing one value for all (rev-vdW-DF2 was 30% off, mostly too low, and misses). Without Au and Ag r²SCAN+rVV10's error is 32%, which would miss. The 31 on bare oxides and graphite were 18% off, which passes (rev-vdW-DF2 was 29% off, and misses). The 20 prefactors of desorption were 1.5 decades off, mostly too high, which only just passes, but is no better than guessing one value for all. The 16 free-energy barriers to a first reaction on metals were 26% off, mostly too low, which misses (rev-vdW-DF2 was 26% off, mostly too low, and misses). The 14 free-energy barriers to a layer's decomposition on metals were 51% off, mostly too high, which misses, and is no better than guessing one value for all (rev-vdW-DF2 was 50% off, and misses). The worst was four times too high, in a perfect layer that left its fragments no free site, and 3 more layers gave no value. The 10 chances that a precursor reacts at a collision were 4.2 decades off, too high in 8, which misses, and is no better than guessing one value for all (rev-vdW-DF2 was 4.0 decades off, too high in 8, and misses). About half of those references are our estimates from the dose that saturates a face, whereas the calculation is for its best site. The 12 chances that H₂ or CH₄ reacts at a collision with a metal were 1.6 decades off, too high in 12, which passes (rev-vdW-DF2 was 1.0 decades off, too high in 10, and passes). The 43 full layers' densities were 27% off, which misses. On metals the outcome was right for 42 of 43 molecules that react on heating, and 18 of 27 that leave whole, which misses. Another 5 of its slowest cases hadn't ended. No rate was checked for a precursor of Mo, Ru or Hf, on a native oxide, or for any precursor on a layer. These are calculated steps on ideal slabs, and no forecast of whether or where a film grows, even where the methods agree. A rule that we built on such steps called 22 of 50 published cases of selective deposition rightly (44%), where always saying “no selectivity” gets 25."], "members": [{"member": "BuSH [butanethiol]", "note": "BuSH → SBu* + H*, by S–H scission.", "r²SCAN+rVV10": 0.44, "rev-vdW-DF2": 0.45, "optB88-vdW": 0.47}, {"member": "SiMe₃(NMe₂) [(dimethylamino)trimethylsilane]", "note": "SiMe₃(NMe₂) → C₅H₁₄NSi* + H*, by C–H scission.", "r²SCAN+rVV10": 0.71, "rev-vdW-DF2": 0.66, "optB88-vdW": 0.68}, {"member": "aniline", "note": "aniline → C₆H₆N* + H*, by C–H scission.", "r²SCAN+rVV10": 0.81, "rev-vdW-DF2": 0.91, "optB88-vdW": 1.06}], "agreement": {"margin": 0.03, "all methods": {"on_each_member's_sign": {"agree": 3, "disagree": 0}, "on_each_pair's_order": {"agree": 3, "disagree": 0}}, "rev-vdW-DF2 against r²SCAN+rVV10": {"on_each_member's_sign": {"agree": 3, "disagree": 0}, "on_each_pair's_order": {"agree": 3, "disagree": 0}, "mean_difference": 0.02, "mean_absolute_difference_as_percent_of_the_mean_size": 8.2, "mean_absolute_difference_in_changes_between_members_as_percent_of_their_mean_size": 40.5}, "optB88-vdW against r²SCAN+rVV10": {"on_each_member's_sign": {"agree": 3, "disagree": 0}, "on_each_pair's_order": {"agree": 3, "disagree": 0}, "mean_difference": 0.0833, "mean_absolute_difference_as_percent_of_the_mean_size": 15.8, "mean_absolute_difference_in_changes_between_members_as_percent_of_their_mean_size": 75.7}}}, {"quantity": "the fastest reaction's effective free-energy barrier G at 250 °C and 10 Pa, in eV, such that its rate for a site is (kT/h) exp(−G/kT)", "methods_and_checks": ["Plane-wave PAW DFT on slabs in the DFT code. Learned potentials proposed the structures, r²SCAN+rVV10 converged them, and any other method is a single point on those. Energies have no zero-point terms. The fastest of the searched reactions is taken for each member, by transition-state theory at 250 °C and 10 Pa, so its sort can change along the series. No rate can exceed the gas's collisions with a site. A star marks what is bound to the surface, and an amorphous face is one small patch, whose sites may not be typical. A product can fall back until its by-product leaves, or until a further step uses it up, which is assumed to take a second. An H atom that splits off an arriving molecule on a metal is assumed not to return. This method's transition states missed our check against measurements: r²SCAN+rVV10 put 18 of 19, mostly of small molecules on silicon and metals, lower against the gas than experiments do, and was off by 0.38 eV on average (76% of their mean size, or 3.7 decades in a rate at 250 °C), and rev-vdW-DF2 by 0.30 eV (59%). A second check judged r²SCAN+rVV10's mean errors by pass marks that we fixed beforehand. Its measurements are mostly of small molecules, and its desorptions mostly of weakly bound ones, near 200 K. The 55 free-energy barriers to desorption from metals were 22% off, mostly too high, which passes, but is no better than guessing one value for all (rev-vdW-DF2 was 30% off, mostly too low, and misses). Without Au and Ag r²SCAN+rVV10's error is 32%, which would miss. The 31 on bare oxides and graphite were 18% off, which passes (rev-vdW-DF2 was 29% off, and misses). The 20 prefactors of desorption were 1.5 decades off, mostly too high, which only just passes, but is no better than guessing one value for all. The 16 free-energy barriers to a first reaction on metals were 26% off, mostly too low, which misses (rev-vdW-DF2 was 26% off, mostly too low, and misses). The 14 free-energy barriers to a layer's decomposition on metals were 51% off, mostly too high, which misses, and is no better than guessing one value for all (rev-vdW-DF2 was 50% off, and misses). The worst was four times too high, in a perfect layer that left its fragments no free site, and 3 more layers gave no value. The 10 chances that a precursor reacts at a collision were 4.2 decades off, too high in 8, which misses, and is no better than guessing one value for all (rev-vdW-DF2 was 4.0 decades off, too high in 8, and misses). About half of those references are our estimates from the dose that saturates a face, whereas the calculation is for its best site. The 12 chances that H₂ or CH₄ reacts at a collision with a metal were 1.6 decades off, too high in 12, which passes (rev-vdW-DF2 was 1.0 decades off, too high in 10, and passes). The 43 full layers' densities were 27% off, which misses. On metals the outcome was right for 42 of 43 molecules that react on heating, and 18 of 27 that leave whole, which misses. Another 5 of its slowest cases hadn't ended. No rate was checked for a precursor of Mo, Ru or Hf, on a native oxide, or for any precursor on a layer. These are calculated steps on ideal slabs, and no forecast of whether or where a film grows, even where the methods agree. A rule that we built on such steps called 22 of 50 published cases of selective deposition rightly (44%), where always saying “no selectivity” gets 25."], "members": [{"member": "BuSH [butanethiol]", "note": "BuSH → SBu* + H*, by S–H scission. In r²SCAN+rVV10 that rate is 10^4.4 s⁻¹.", "r²SCAN+rVV10": 0.9, "rev-vdW-DF2": 0.9, "optB88-vdW": 0.9}, {"member": "SiMe₃(NMe₂) [(dimethylamino)trimethylsilane]", "note": "SiMe₃(NMe₂) → C₅H₁₄NSi* + H*, by C–H scission. In r²SCAN+rVV10 that rate is 10^3.9 s⁻¹. By r²SCAN+rVV10 at 250 °C its H could return within a second, so its rate holds only if that H is carried off.", "r²SCAN+rVV10": 0.95, "rev-vdW-DF2": 1.07, "optB88-vdW": 1.03}, {"member": "aniline", "note": "aniline → C₆H₆N* + H*, by C–H scission. In r²SCAN+rVV10 that rate is 10^3.5 s⁻¹. By r²SCAN+rVV10 at 250 °C its H could return within a second, so its rate holds only if that H is carried off.", "r²SCAN+rVV10": 0.99, "rev-vdW-DF2": 1.34, "optB88-vdW": 1.45}], "agreement": {"margin": 0.05, "all methods": {"on_each_member's_sign": {"agree": 3, "disagree": 0}, "on_each_pair's_order": {"agree": 1, "disagree": 0, "too_close_to_tell": 2}}, "rev-vdW-DF2 against r²SCAN+rVV10": {"on_each_member's_sign": {"agree": 3, "disagree": 0}, "on_each_pair's_order": {"agree": 1, "disagree": 0, "too_close_to_tell": 2}, "mean_difference": 0.157, "mean_absolute_difference_as_percent_of_the_mean_size": 16.5, "mean_absolute_difference_in_changes_between_members_as_percent_of_their_mean_size": 388.9}, "optB88-vdW against r²SCAN+rVV10": {"on_each_member's_sign": {"agree": 3, "disagree": 0}, "on_each_pair's_order": {"agree": 1, "disagree": 0, "too_close_to_tell": 2}, "mean_difference": 0.18, "mean_absolute_difference_as_percent_of_the_mean_size": 19.0, "mean_absolute_difference_in_changes_between_members_as_percent_of_their_mean_size": 511.1}}}]}